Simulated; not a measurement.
{"formula": "Cr2GeN", "space_group": "R-3m", "property": "relaxed structure and formation energy", "method": {"name": "r²SCAN", "program": "dft", "known_error": "On magnetic metals in our tests, it missed measured formation enthalpies by 0.08 eV per atom and volumes by 2% on average. Its competing phases and elements may have used any of our builds. Put on one zero, their energies agreed within 0.13 meV per atom in nine of ten, but about one magnetic run in fifty ended in another state."}, "notes": ["A learned potential took the relaxation's first steps, and DFT finished it. No distortion of lower symmetry was looked for, except any that an order of spins or orbitals brings, so the crystal may be unstable against one.", "The hull is built from a list of measured and predicted phases of these elements, in the same method. Most of those were relaxed by a learned potential and then loosely by DFT, which in a few left the potential's cell as it was.", "In our tests the cohesive energies of 22 transition metals missed by 0.4 eV per atom on average, and a compound carries its elements' errors in proportion.", "The states at the Fermi level are averaged over about 0.1 eV.", "Our list of phases has no other structure of this formula, so none was compared.", "r²SCAN can give a metal moments that are too large, or that the real one lacks, and can choose the wrong order."], "values": {"formation_energy_eV_per_atom": -0.346, "energy_above_hull_meV_per_atom": 89, "cohesive_energy_eV_per_atom": 4.26, "band_gap_eV": 0.0, "states_at_fermi_level_per_eV_per_atom": 0.48, "unenhanced_sommerfeld_coefficient_mJ_per_K2_per_mol_of_atoms": 1.14, "density_g_per_cm3": 6.63, "volume_Å3_per_atom": 11.94, "magnetic_order": "antiferromagnetic", "kind_of_order_is_decided_in_this_method": true, "net_moment_μB_per_formula_unit": 0.0, "dimensions_of_bonding": 3, "is_polar": false, "nearest_neighbours_Å": {"Cr–N": 2.04, "Cr–Ge": 2.66}, "neighbours": {"Cr": "3 N at 2.04 Å, 3 Ge at 2.66 Å and 9 Cr (3 at 2.83 and 6 at 2.95 Å)", "Ge": "6 Cr at 2.66 Å and 6 Ge at 2.95 Å [cuboctahedron]", "N": "6 Cr at 2.04 Å [NCr₆ octahedron]"}, "lowest_mixture_of_other_formulas": [{"formula": "CrN", "space_group": "Fm-3m", "share_of_atoms": 0.5, "formation_energy_eV_per_atom": -0.862, "structure_is_from": "the Materials Project"}, {"formula": "Cr5Ge3", "space_group": "I4/mcm", "share_of_atoms": 0.4, "formation_energy_eV_per_atom": -0.012, "structure_is_from": "the Materials Project"}, {"formula": "Ge", "share_of_atoms": 0.1}], "energy_above_that_mixture_meV_per_atom": 89}, "structure": {"cell": {"a": 2.949, "c": 19.031}, "sites": [["Cr", "6c", 0, 0, 0.2259], ["Ge", "3a", 0, 0, 0], ["N", "3b", 0, 0, 0.5]], "relaxed_in": "r²SCAN", "before_relaxation": {"source": "a calculated one from the Alexandria database", "space_group": "R-3m", "cell": {"a": 2.907, "c": 18.369}, "sites": [["Cr", "6c", 0, 0, 0.2212], ["Ge", "3a", 0, 0, 0], ["N", "3b", 0, 0, 0.5]]}}, "notes_on_the_results": {"notes": ["Through its 3 N, Cr shares edges with 3 Cr, and corners with 9 Cr (Cr–N–Cr 92 to 180°). That count leaves out Ge.", "The formation energy is relative to antiferromagnetic bcc Cr, diamond Ge and N₂ molecules.", "In its magnetic order, a distortion strains the crystal by up to 2.3% and shifts atoms by up to 0.02 Å, which is averaged out in the structure that is given. Before that averaging, Cr has 3 N (1 at 2.00, 1 at 2.05 and 1 at 2.07 Å)."]}, "run_times": {"relaxation_and_ground_state": ["The learned potential PET-OMat, first guess at the structure, which DFT may not use (4 atoms): 7 s on 4 vCPUs (AMD EPYC).", "r²SCAN single point, 9 runs: from 6 s (4 atoms, 1,323 k-points, light settings) to 11 s (4 atoms, 1,372 k-points, spin-polarised, light settings) on 4 vCPUs (AMD EPYC), summing to 81 s.", "r²SCAN single point, 10 runs (spin-polarised): from 6 s (8 atoms, 800 k-points, light settings) to 25 s (16 atoms, 400 k-points, light settings) on 16 vCPUs (AMD EPYC), summing to 2.3 min.", "r²SCAN relaxation, 6 runs (spin-polarised): from 11 s (4 atoms, 1,323 k-points, 8 steps) to 42 s (4 atoms, 5,324 k-points, 7 steps) on 16 vCPUs (AMD EPYC), summing to 2.3 min.", "r²SCAN relaxation, 2 runs (4 atoms, 800 k-points, 7 steps): 11 s and 22 s (spin-polarised) on 4 vCPUs (AMD EPYC).", "r²SCAN single point with band energies (16 atoms, 490 k-points, bands at 334 k-points, spin-polarised): 61 s on 16 vCPUs (AMD EPYC).", "Together these used 98 vCPU-minutes."]}}